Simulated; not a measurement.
{"formula": "HoPo", "space_group": "Fm-3m", "property": "relaxed structure and formation energy", "method": {"name": "r²SCAN+rVV10", "program": "our DFT code", "known_error": "On compounds with a large volume per atom in our tests, it missed measured formation enthalpies by 0.06 eV per atom and volumes by 1.7% on average."}, "notes": ["One compound that might be among its lowest competing phases, Ho₈Po₃ (structure by analogy, space group C2/m, with 44 atoms in its primitive cell), went uncalculated, so the energy above the hull may be too low.", "DFT took every step of the relaxation. No distortion of lower symmetry was looked for, except any that an order of spins or orbitals brings, so the crystal may be unstable against one.", "The values with spin–orbit coupling rest on a further run, with no atom moved. All the others leave it out. In our tests on six compounds, our DFT code and VASP differed by 0.01 eV per atom on average in the coupling's effect on the formation energy. The coupling's change in the states at the Fermi level is from a coarse mesh of k-points, which in our tests left it up to 0.06 per eV per atom off.", "The hull is built from a list of measured and predicted phases of these elements, in the same method. Most of those were relaxed by a learned potential and then loosely by DFT, which in a few left the potential's cell as it was.", "The density takes Po's mass number as 209.", "The states at the Fermi level are averaged over about 0.1 eV.", "A real form can lie above another if it is made at high pressure or temperature. DFT can also misrank two forms, as r²SCAN puts rutile above anatase, and hcp Co above bcc.", "Nearly all the compounds of Po from which the hull is built are copies of like elements' compounds, so a missing competing phase is likelier than usual.", "Ho is calculated as trivalent, with its 4f electrons held in the core, so their moment and levels are left out. Its PAW file is pslibrary's, regenerated with an added f projector that was set by agreement with VASP.", "Polonium has no stable isotope, so this crystal is radioactive.", "Its values with spin–orbit coupling are our DFT code's without it, plus the changes that VASP finds in r²SCAN, since our DFT code can't add it with our PAW files that hold 4f electrons in the core."], "caution": "Some of these results are doubtful; see the notes after them.", "values": {"formation_energy_eV_per_atom": -1.071, "energy_above_hull_meV_per_atom": 81, "band_gap_eV": 0.0, "states_at_fermi_level_per_eV_per_atom": 0.64, "unenhanced_sommerfeld_coefficient_mJ_per_K2_per_mol_of_atoms": 1.5, "density_g_per_cm3": 10.21, "volume_Å3_per_atom": 30.4, "magnetic_order_without_4f_moments": "none", "formation_energy_with_spin_orbit_eV_per_atom": -0.953, "band_gap_with_spin_orbit_eV": 0.0, "states_at_fermi_level_with_spin_orbit_per_eV_per_atom": 0.64, "dimensions_of_bonding": 3, "is_polar": false, "nearest_neighbours_Å": {"Ho–Po": 3.12}, "neighbours": {"Ho": "6 Po at 3.12 Å [octahedron]", "Po": "6 Ho at 3.12 Å [octahedron]"}, "lowest_mixture_of_other_formulas": [{"formula": "Ho5Po6", "space_group": "C2/m", "share_of_atoms": 0.786, "formation_energy_eV_per_atom": -1.243, "structure_is_by_analogy": true}, {"formula": "Ho2Po", "space_group": "Pnma", "share_of_atoms": 0.214, "formation_energy_eV_per_atom": -0.776, "structure_is_by_analogy": true}], "energy_above_that_mixture_meV_per_atom": 72}, "measured": ["Measured at an unlisted temperature: a = 6.200 Å (Kershner et al., Journal of Inorganic and Nuclear Chemistry 28, 1581, 1966; COD 4031186). The relaxed volume is 2.0% larger.", "Measured: volume 29.79 Å³/atom (diffraction)."], "structure": {"cell": {"a": 6.242}, "sites": [["Ho", "4a", 0, 0, 0], ["Po", "4b", 0.5, 0.5, 0.5]], "relaxed_in": "r²SCAN+rVV10", "before_relaxation": {"source": "a measured one from the Crystallography Open Database", "space_group": "Fm-3m", "cell": {"a": 6.2}, "sites": [["Ho", "4a", 0, 0, 0], ["Po", "4b", 0.5, 0.5, 0.5]]}}, "notes_on_the_results": {"notes": ["The formation energy is relative to hcp Ho (with weak ferromagnetic 5d moments in r²SCAN+rVV10; another order or stacking of that metal may lie slightly lower) and simple cubic Po.", "The crystal lies 81 meV per atom above another structure of this formula, one built by analogy with a form of YTe, in space group P-6m2. That structure has a formation energy of −1.153 eV per atom and 30.5 Å³ per atom, and is listed with 2 atoms in its primitive cell. On its own mesh of k-points, that structure's gap is zero in r²SCAN+rVV10 (a full calculation may find another magnetic order, and a gap that differs by about 1 eV).", "The relaxed crystal is itself among the listed phases, and the Materials Project or the COD lists a sample in its space group.", "Formation energies here have false steps from one lanthanide to the next. The energy above the hull mostly cancels these steps. These calculations overstate the lanthanides' contraction. In our r²SCAN tests against measured cells, insulators' volumes were typically 2% too large with Pr or Nd and 1 to 2% too small with Dy to Tm, against 0.5% too large with Y, La or Lu.", "No lower state came from starting with parallel or opposed spins.", "In r²SCAN+rVV10 the crystal came out without moments, but a metal with much Ho can have a lower state with weak 5d moments, as the element has. Its formation energy, and any height above the hull, would then be slightly too high."]}, "run_times": {"relaxation_and_ground_state": ["Our DFT code, r²SCAN+rVV10 single point, 7 runs: from 3 s (2 atoms, 1,024 k-points, light settings) to 24 s (4 atoms, 512 k-points, spin-polarised, light settings) on 4 vCPUs (AMD EPYC), summing to 80 s.", "Our DFT code, r²SCAN+rVV10 relaxation, 2 runs (2 atoms): 22 s (15×15×15 k-mesh, 4 steps) and 28 s (12×12×12 k-mesh, 8 steps) on 4 vCPUs (AMD EPYC).", "Our DFT code, r²SCAN+rVV10 single point with band energies (2 atoms, 9×9×9 k-mesh, bands at 132 k-points): 6 s on 4 vCPUs (AMD EPYC)."]}}